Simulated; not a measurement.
{"formula": "Sr10RhRu4O20", "space_group": "I4/m", "property": "Mössbauer parameters", "of": {"nucleus": "99Ru"}, "method": {"name": "r²SCAN", "program": "dft", "known_error": "In our tests its isomer shifts missed 11 measured ones by 0.06 mm/s on average, of a range of 1.9."}, "notes": ["The parameters are for atoms at rest. Velocities are for the γ ray of 89.4 keV. The coupling is eQVzz, for the excited level's tabulated quadrupole moment Q of +231 mb (Stone, IAEA, INDC(NDS)-0833, 2021).", "The hyperfine field rests on the calculated magnetic order, leaves out its orbital and dipolar parts, which can be as large, and isn't given as a value. In our tests on two oxides, with parallel spins, it was 0.9 and 2.9 times the measured one.", "The isomer shift is against Ru metal, from the density at the nucleus by a straight line that is fitted to the measured shifts of 11 sites. Four of those are complex ions, which we calculated in salts of our own choice. We haven't compared this nucleus's calculated couplings with measured ones.", "The gradients are those of the magnetic state, whose order, uneven filling of the orbitals or slight distortion can give a site a gradient or an asymmetry that the structure's symmetry forbids.", "The gradient at Ru depends on how its open d shell is filled, which spin–orbit coupling, left out here, can change. In our tests on four salts of Fe with nearly degenerate d orbitals, the splittings were mostly 1.6 to 3 times too large.", "The remaining notes are on the crystal's structure and ground state.", "Without a U, r²SCAN can turn an insulating oxide or halide with moments into a metal.", "r²SCAN can give a metal moments that are too large, or that the real one lacks, and can choose the wrong order."], "caution": "The crystal's structure or ground state is in some doubt; see the notes after the results.", "structure": {"cell": {"a": 8.725, "c": 12.632}, "sites": [["Sr", "4e", 0, 0, 0.3541], ["Sr", "16i", 0.099, 0.2962, 0.1452], ["Rh", "2a", 0, 0, 0], ["Ru", "8h", 0.1995, 0.5991, 0], ["O", "4c", 0, 0.5, 0], ["O", "4e", 0, 0, 0.164], ["O", "8h", 0.0981, 0.7953, 0], ["O", "8h", 0.2992, 0.4001, 0], ["O", "16i", 0.0998, 0.2978, 0.339]], "relaxed_in": "r²SCAN", "starting_structure": "a guess, made by putting other elements into another crystal's structure, and relaxing or resizing it with learned potentials"}, "values": {"sites": {"Ru": {"isomer_shift_mm_per_s": -0.22, "quadrupole_coupling_mm_per_s": 0.39, "Vzz_1e21_V_per_m2": 4.97, "asymmetry": 0.18, "Vzz_axis": "at right angles to c (towards a neighbouring O)", "contact_hyperfine_field_T": null}}}, "ground_state": {"method": "r²SCAN", "program": "dft", "energy_above_hull_meV_per_atom": 0, "magnetic_order": "ferromagnetic", "kind_of_order_is_decided_in_this_method": false}, "notes_on_the_results": {"notes": ["At Ru the calculation gives a contact hyperfine field of −38.3 T, counted as positive along the crystal's net spin moment.", "By Löwdin's projections, Ru's d orbitals hold 6.20 electrons, and dxy + dx²−y² − (dxz + dyz)/2 − dz² is +0.19, with z along the axis of Vzz. These counts move charge from anions to cations, so they compare only between sites with like neighbours, and to about 0.03 electron. A positive imbalance makes Vzz more positive, but uneven p orbitals, which aren't counted, often outweigh it.", "The remaining notes are on the crystal's structure and ground state.", "The magnetic order is undecided, since the lowest states are too close to rank with confidence.", "The ground state leaves out spin–orbit coupling, which is strong on Ru, and can change or remove the moments, and with them the order and any gap."]}, "run_times": {"this_property": ["r²SCAN single point with electric field gradients, 2 runs (35 atoms, spin-polarised): 42 s (5×5×5 k-mesh) and 91 s (200 k-points) on 16 vCPUs (AMD EPYC).", "r²SCAN single point (35 atoms, 200 k-points, spin-polarised): 55 s on 16 vCPUs (AMD EPYC).", "Together these used 50 vCPU-minutes."]}}